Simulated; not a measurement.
{"formula": "NbCoNiIn", "space_group": "F-43m", "property": "relaxed structure and formation energy", "method": {"name": "r²SCAN", "program": "dft", "known_error": "On magnetic metals in our tests, it missed measured formation enthalpies by 0.08 eV per atom and volumes by 2% on average. Its competing phases and elements may have used any of our builds. Put on one zero, their energies agreed within 0.13 meV per atom in nine of ten, but about one magnetic run in fifty ended in another state."}, "notes": ["A learned potential took the relaxation's first steps, and DFT finished it. No distortion of lower symmetry was looked for, except any that an order of spins or orbitals brings, so the crystal may be unstable against one.", "The hull is built from a list of measured and predicted phases of these elements, in the same method. Most of those were relaxed by a learned potential and then loosely by DFT, which in a few left the potential's cell as it was.", "In our tests the cohesive energies of 22 transition metals missed by 0.4 eV per atom on average, and a compound carries its elements' errors in proportion.", "The states at the Fermi level are averaged over about 0.1 eV.", "Our list of phases has no other structure of this formula, so none was compared.", "r²SCAN puts the magnetic metals Cr, Fe and Co too low in energy beside many of their compounds, so one that has been made can seem unstable, most of all where that element is among its competing phases. In our tests, the formation energies of CoSb, Co₂P, Zr₂Co, HfCo₂, FeGe, FeSi and Cr₃Si lay about 0.1 to 0.2 eV per atom above measured ones, but those of Pt's alloys with Cr or Fe (CrPt₃, FePt, FePt₃ and Fe₃Pt) lay about as far below.", "r²SCAN can give a metal moments that are too large, or that the real one lacks, and can choose the wrong order."], "caution": "Some of these results are doubtful; see the notes after them.", "structure": {"cell": {"a": 6.164}, "sites": [["Nb", "4a", 0, 0, 0], ["Co", "4c", 0.25, 0.25, 0.25], ["Ni", "4d", 0.75, 0.75, 0.75], ["In", "4b", 0.5, 0.5, 0.5]], "relaxed_in": "r²SCAN", "before_relaxation": {"source": "a calculated one from the Alexandria database", "space_group": "F-43m", "cell": {"a": 6.193}, "sites": [["Nb", "4a", 0, 0, 0], ["Co", "4c", 0.25, 0.25, 0.25], ["Ni", "4d", 0.75, 0.75, 0.75], ["In", "4b", 0.5, 0.5, 0.5]]}}, "values": {"formation_energy_eV_per_atom": -0.138, "energy_above_hull_meV_per_atom": 55, "cohesive_energy_eV_per_atom": 4.69, "band_gap_eV": 0.0, "states_at_fermi_level_per_eV_per_atom": 0.58, "unenhanced_sommerfeld_coefficient_mJ_per_K2_per_mol_of_atoms": 1.36, "density_g_per_cm3": 9.23, "volume_Å3_per_atom": 14.64, "magnetic_order": "antiferromagnetic", "kind_of_order_is_decided_in_this_method": true, "net_moment_μB_per_formula_unit": 0.0, "dimensions_of_bonding": 3, "is_polar": false, "nearest_neighbours_Å": {"Co–In": 2.67, "Nb–Ni": 2.67}, "neighbours": {"Nb": "4 Ni at 2.67 Å, 4 Co at 2.67 Å and 6 In at 3.08 Å", "Co": "4 In at 2.67 Å, 4 Nb at 2.67 Å and 6 Ni at 3.08 Å", "Ni": "4 Nb at 2.67 Å, 4 In at 2.67 Å and 6 Co at 3.08 Å", "In": "4 Co at 2.67 Å, 4 Ni at 2.67 Å and 6 Nb at 3.08 Å"}, "lowest_mixture_of_other_formulas": [{"formula": "Co2NbIn", "space_group": "Fm-3m", "share_of_atoms": 0.5, "formation_energy_eV_per_atom": -0.133, "structure_is_by_analogy": true}, {"formula": "Nb2Ni2In", "space_group": "P4_2/mnm", "share_of_atoms": 0.223, "formation_energy_eV_per_atom": -0.256, "structure_is_by_analogy": true}, {"formula": "NbNi3", "space_group": "Pmmn", "share_of_atoms": 0.143, "formation_energy_eV_per_atom": -0.281, "structure_is_from": "the Materials Project"}, {"formula": "Ni2In3", "space_group": "P-3m1", "share_of_atoms": 0.134, "formation_energy_eV_per_atom": -0.223, "structure_is_from": "the Materials Project"}], "energy_above_that_mixture_meV_per_atom": 55}, "notes_on_the_results": {"notes": ["The formation energy is relative to bcc Nb, ferromagnetic fcc Co (lower in r²SCAN than its usual form), ferromagnetic fcc Ni and tetragonal In.", "In its magnetic order, a distortion shifts atoms by up to 0.01 Å, which is averaged out in the structure that is given."]}, "run_times": {"relaxation_and_ground_state": ["The learned potential PET-OMat, first guess at the structure, which DFT may not use (4 atoms): 11 s on 4 vCPUs (AMD EPYC).", "r²SCAN single point, 7 runs: from 5 s (4 atoms, 9×9×9 k-mesh, light settings) to 25 s (8 atoms, 512 k-points, spin-polarised, light settings) on 4 vCPUs (Intel Xeon), summing to 90 s.", "r²SCAN single point, 2 runs (spin-polarised): 11 s (8 atoms, 864 k-points) and 14 s (16 atoms, 256 k-points, light settings) on 16 vCPUs (Intel Xeon).", "r²SCAN relaxation (4 atoms, 9×9×9 k-mesh, spin-polarised, 5 steps): 14 s on 4 vCPUs (Intel Xeon).", "r²SCAN relaxation, 2 runs (spin-polarised, 4 steps): 10 s (8 atoms, 392 k-points) and 15 s (4 atoms, 15×15×15 k-mesh) on 16 vCPUs (Intel Xeon).", "r²SCAN single point with band energies (8 atoms, 864 k-points, bands at 213 k-points, spin-polarised): 41 s on 16 vCPUs (Intel Xeon).", "Together these used 32 vCPU-minutes."]}}